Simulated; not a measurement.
{"formula": "KMo2O2Cl7", "space_group": "C2/c", "property": "infrared spectrum", "method": {"name": "r²SCAN+U+rVV10 (U = 2.7 eV on Mo), from the harmonic vibrations at Γ and the Born charges, with those charges from Berry phases, and with the electronic permittivity in HSE06", "program": "dft", "known_error": "In our tests of r²SCAN on 200 measured infrared and Raman lines of 41 crystals, half of the frequencies were within 1.6% and nine in ten within 7%, soft ones worst, but no intensity was compared with a measurement; none of those tests was on a magnet."}, "notes": ["In our tests HSE06's electronic permittivity was 5% below the measured one in MnO, and 7 to 25% below PBEsol+U's in four oxides.", "By symmetry, the optical modes are 17Ag + 19Bg, seen in Raman spectra alone; and 16Au + 17Bu, seen in infrared spectra alone.", "Only a few kinds of bond are examined in naming a mode's motion, so it may also stretch others.", "The lines are at their harmonic, transverse frequencies. Stability away from Γ wasn't calculated. Intensities are areas, averaged over directions and for a mole of the formula as it's written. A relative one has the largest as 100, and is null where symmetry forbids the line. Brackets give the direction of the field that is absorbed. Only the main shares of the kinetic energy are given.", "The remaining notes are on the crystal's structure and ground state.", "r²SCAN+U+rVV10 can choose the wrong magnetic order, or give one to a crystal that really has none.", "A U can give moments to a compound with one d electron that really has none, as it does the metal SrVO₃, and VO₂, whose ions really pair."], "caution": "The crystal's structure or ground state is in some doubt; see the notes after the results.", "values": {"infrared_active_lines": 33, "strongest_line_cm-1": 1030, "its_intensity_km_per_mol": 625, "total_intensity_km_per_mol": 2202, "highest_polar_longitudinal_frequency_cm-1": 1048, "lines": [{"frequency_cm-1": 35, "symmetry": "Bg", "relative_intensity": null, "raman_active": true, "kinetic_energy": "Cl 47%, Mo 40%"}, {"frequency_cm-1": 43, "symmetry": "Bg", "relative_intensity": null, "raman_active": true, "kinetic_energy": "Cl 49%, Mo 37%"}, {"frequency_cm-1": 44, "symmetry": "Ag", "relative_intensity": null, "raman_active": true, "kinetic_energy": "Cl 53%, Mo 31%, O 15%"}, {"frequency_cm-1": 46, "symmetry": "Bg", "relative_intensity": null, "raman_active": true, "kinetic_energy": "Cl 48%, Mo 36%"}, {"frequency_cm-1": 50, "symmetry": "Au (∥ b)", "relative_intensity": 0, "raman_active": false, "kinetic_energy": "Cl 64%, Mo 26%"}, {"frequency_cm-1": 51, "symmetry": "Bu (⊥ b)", "relative_intensity": 0, "raman_active": false, "kinetic_energy": "Cl 60%, Mo 19%, O 16%"}, {"frequency_cm-1": 59, "symmetry": "Bu (⊥ b)", "relative_intensity": 0, "raman_active": false, "kinetic_energy": "Cl 77%, Mo 16%"}, {"frequency_cm-1": 60, "symmetry": "Ag", "relative_intensity": null, "raman_active": true, "kinetic_energy": "Cl 49%, Mo 41%"}, {"frequency_cm-1": 66, "symmetry": "Bg", "relative_intensity": null, "raman_active": true, "kinetic_energy": "Cl 86%"}, {"frequency_cm-1": 81, "symmetry": "Ag", "relative_intensity": null, "raman_active": true, "kinetic_energy": "Cl 63%, K 27%"}, {"frequency_cm-1": 83, "symmetry": "Au (∥ b)", "relative_intensity": 0, "raman_active": false, "kinetic_energy": "Cl 86%"}, {"frequency_cm-1": 85, "symmetry": "Bu (⊥ b)", "relative_intensity": 0, "raman_active": false, "kinetic_energy": "Cl 85%"}, {"frequency_cm-1": 88, "symmetry": "Ag", "relative_intensity": null, "raman_active": true, "kinetic_energy": "Cl 84%"}, {"frequency_cm-1": 91, "symmetry": "Bu (⊥ b)", "relative_intensity": 1, "raman_active": false, "kinetic_energy": "Cl 72%"}, {"frequency_cm-1": 91, "symmetry": "Au (∥ b)", "relative_intensity": 3, "raman_active": false, "kinetic_energy": "Cl 54%, K 21%, Mo 16%"}, {"frequency_cm-1": 91, "symmetry": "Bg", "relative_intensity": null, "raman_active": true, "kinetic_energy": "Cl 84%"}, {"frequency_cm-1": 96, "symmetry": "Bg", "relative_intensity": null, "raman_active": true, "kinetic_energy": "Cl 68%, O 16%"}, {"frequency_cm-1": 98, "symmetry": "Bu (⊥ b)", "relative_intensity": 6, "raman_active": false, "kinetic_energy": "K 75%, Cl 19%"}, {"frequency_cm-1": 104, "symmetry": "Bg", "relative_intensity": null, "raman_active": true, "kinetic_energy": "K 74%, Cl 16%"}, {"frequency_cm-1": 105, "symmetry": "Ag", "relative_intensity": null, "raman_active": true, "kinetic_energy": "Cl 42%, Mo 26%, K 21%"}, {"frequency_cm-1": 108, "symmetry": "Au (∥ b)", "relative_intensity": 2, "raman_active": false, "kinetic_energy": "Cl 69%"}, {"frequency_cm-1": 116, "symmetry": "Ag", "relative_intensity": null, "raman_active": true, "kinetic_energy": "Cl 76%, Mo 22%"}, {"frequency_cm-1": 118, "symmetry": "Au (∥ b)", "relative_intensity": 0, "raman_active": false, "kinetic_energy": "Cl 59%, Mo 27%"}, {"frequency_cm-1": 125, "symmetry": "Bu (⊥ b)", "relative_intensity": 7, "raman_active": false, "kinetic_energy": "Cl 69%, K 24%"}, {"frequency_cm-1": 129, "symmetry": "Au (∥ b)", "relative_intensity": 2, "raman_active": false, "kinetic_energy": "K 39%, Mo 28%, Cl 26%"}, {"frequency_cm-1": 133, "symmetry": "Ag", "relative_intensity": null, "raman_active": true, "kinetic_energy": "K 41%, Cl 27%, Mo 21%"}, {"frequency_cm-1": 136, "symmetry": "Bg", "relative_intensity": null, "raman_active": true, "kinetic_energy": "Cl 44%, K 41%"}, {"frequency_cm-1": 141, "symmetry": "Bu (⊥ b)", "relative_intensity": 1, "raman_active": false, "kinetic_energy": "Cl 76%"}, {"frequency_cm-1": 145, "symmetry": "Bg", "relative_intensity": null, "raman_active": true, "kinetic_energy": "Cl 76%"}, {"frequency_cm-1": 146, "symmetry": "Bg", "relative_intensity": null, "raman_active": true, "kinetic_energy": "Cl 67%, K 18%"}, {"frequency_cm-1": 149, "symmetry": "Bu (⊥ b)", "relative_intensity": 1, "raman_active": false, "kinetic_energy": "K 54%, Mo 23%, Cl 18%"}, {"frequency_cm-1": 158, "symmetry": "Ag", "relative_intensity": null, "raman_active": true, "kinetic_energy": "Cl 75%"}, {"frequency_cm-1": 162, "symmetry": "Au (∥ b)", "relative_intensity": 1, "raman_active": false, "kinetic_energy": "Cl 70%"}, {"frequency_cm-1": 165, "symmetry": "Bg", "relative_intensity": null, "raman_active": true, "kinetic_energy": "Cl 69%"}, {"frequency_cm-1": 168, "symmetry": "Bu (⊥ b)", "relative_intensity": 2, "raman_active": false, "kinetic_energy": "Cl 80%"}, {"frequency_cm-1": 180, "symmetry": "Bu (⊥ b)", "relative_intensity": 0, "raman_active": false, "kinetic_energy": "Cl 92%"}, {"frequency_cm-1": 180, "symmetry": "Ag", "relative_intensity": null, "raman_active": true, "kinetic_energy": "Cl 79%"}, {"frequency_cm-1": 180, "symmetry": "Au (∥ b)", "relative_intensity": 0, "raman_active": false, "kinetic_energy": "Cl 79%, O 15%"}, {"frequency_cm-1": 183, "symmetry": "Bg", "relative_intensity": null, "raman_active": true, "kinetic_energy": "Cl 91%"}, {"frequency_cm-1": 195, "symmetry": "Au (∥ b)", "relative_intensity": 0, "raman_active": false, "kinetic_energy": "Cl 83%"}, {"frequency_cm-1": 204, "symmetry": "Ag", "relative_intensity": null, "raman_active": true, "kinetic_energy": "Cl 86%"}, {"frequency_cm-1": 220, "symmetry": "Au (∥ b)", "relative_intensity": 0, "raman_active": false, "kinetic_energy": "O 60%, Cl 36%", "motion": "turns MoO groups"}, {"frequency_cm-1": 221, "symmetry": "Ag", "relative_intensity": null, "raman_active": true, "kinetic_energy": "O 56%, Cl 38%", "motion": "turns MoO groups"}, {"frequency_cm-1": 229, "symmetry": "Bg", "relative_intensity": null, "raman_active": true, "kinetic_energy": "O 66%, Cl 27%", "motion": "turns MoO groups"}, {"frequency_cm-1": 230, "symmetry": "Bu (⊥ b)", "relative_intensity": 4, "raman_active": false, "kinetic_energy": "O 69%, Cl 23%", "motion": "turns MoO groups"}, {"frequency_cm-1": 233, "symmetry": "Au (∥ b)", "relative_intensity": 0, "raman_active": false, "kinetic_energy": "O 63%, Cl 25%", "motion": "turns MoO groups"}, {"frequency_cm-1": 235, "symmetry": "Ag", "relative_intensity": null, "raman_active": true, "kinetic_energy": "O 63%, Cl 28%", "motion": "turns MoO groups"}, {"frequency_cm-1": 235, "symmetry": "Bu (⊥ b)", "relative_intensity": 5, "raman_active": false, "kinetic_energy": "O 60%, Cl 26%", "motion": "turns MoO groups"}, {"frequency_cm-1": 238, "symmetry": "Bg", "relative_intensity": null, "raman_active": true, "kinetic_energy": "O 63%, Cl 27%", "motion": "turns MoO groups"}, {"frequency_cm-1": 259, "symmetry": "Bu (⊥ b)", "relative_intensity": 6, "raman_active": false, "kinetic_energy": "Cl 89%", "motion": "stretches Mo–Cl"}, {"frequency_cm-1": 262, "symmetry": "Bg", "relative_intensity": null, "raman_active": true, "kinetic_energy": "Cl 87%", "motion": "stretches Mo–Cl"}, {"frequency_cm-1": 279, "symmetry": "Ag", "relative_intensity": null, "raman_active": true, "kinetic_energy": "Cl 89%", "motion": "stretches Mo–Cl"}, {"frequency_cm-1": 285, "symmetry": "Au (∥ b)", "relative_intensity": 1, "raman_active": false, "kinetic_energy": "Cl 89%", "motion": "stretches Mo–Cl"}, {"frequency_cm-1": 305, "symmetry": "Bu (⊥ b)", "relative_intensity": 49, "raman_active": false, "kinetic_energy": "Cl 74%, Mo 26%", "motion": "stretches Mo–Cl"}, {"frequency_cm-1": 320, "symmetry": "Bg", "relative_intensity": null, "raman_active": true, "kinetic_energy": "Cl 83%, Mo 15%", "motion": "stretches Mo–Cl"}, {"frequency_cm-1": 323, "symmetry": "Au (∥ b)", "relative_intensity": 0, "raman_active": false, "kinetic_energy": "Cl 85%", "motion": "stretches Mo–Cl"}, {"frequency_cm-1": 326, "symmetry": "Ag", "relative_intensity": null, "raman_active": true, "kinetic_energy": "Cl 80%, Mo 18%", "motion": "stretches Mo–Cl"}, {"frequency_cm-1": 351, "symmetry": "Bg", "relative_intensity": null, "raman_active": true, "kinetic_energy": "Cl 69%, Mo 30%", "motion": "stretches Mo–Cl"}, {"frequency_cm-1": 356, "symmetry": "Bu (⊥ b)", "relative_intensity": 6, "raman_active": false, "kinetic_energy": "Cl 75%, Mo 25%", "motion": "stretches Mo–Cl"}, {"frequency_cm-1": 359, "symmetry": "Bu (⊥ b)", "relative_intensity": 68, "raman_active": false, "kinetic_energy": "Cl 69%, Mo 31%", "motion": "stretches Mo–Cl"}, {"frequency_cm-1": 361, "symmetry": "Au (∥ b)", "relative_intensity": 55, "raman_active": false, "kinetic_energy": "Cl 59%, Mo 40%", "motion": "stretches Mo–Cl"}, {"frequency_cm-1": 367, "symmetry": "Ag", "relative_intensity": null, "raman_active": true, "kinetic_energy": "Cl 67%, Mo 33%", "motion": "stretches Mo–Cl"}, {"frequency_cm-1": 369, "symmetry": "Ag", "relative_intensity": null, "raman_active": true, "kinetic_energy": "Cl 63%, Mo 36%", "motion": "stretches Mo–Cl"}, {"frequency_cm-1": 376, "symmetry": "Bg", "relative_intensity": null, "raman_active": true, "kinetic_energy": "Cl 63%, Mo 36%", "motion": "stretches Mo–Cl"}, {"frequency_cm-1": 377, "symmetry": "Au (∥ b)", "relative_intensity": 0, "raman_active": false, "kinetic_energy": "Cl 68%, Mo 31%", "motion": "stretches Mo–Cl"}, {"frequency_cm-1": 1030, "symmetry": "Bu (⊥ b)", "relative_intensity": 100, "raman_active": false, "kinetic_energy": "O 86%", "motion": "stretches Mo–O"}, {"frequency_cm-1": 1030, "symmetry": "Bg", "relative_intensity": null, "raman_active": true, "kinetic_energy": "O 86%", "motion": "stretches Mo–O"}, {"frequency_cm-1": 1031, "symmetry": "Ag", "relative_intensity": null, "raman_active": true, "kinetic_energy": "O 86%", "motion": "stretches Mo–O"}, {"frequency_cm-1": 1036, "symmetry": "Au (∥ b)", "relative_intensity": 29, "raman_active": false, "kinetic_energy": "O 86%", "motion": "stretches Mo–O"}]}, "structure": {"cell": {"a": 10.948, "b": 11.439, "c": 10.179, "beta": 110.25}, "sites": [["K", "4e", 0, 0.0842, 0.25], ["Mo", "8f", 0.1167, 0.2592, 0.6621], ["O", "8f", 0.2422, 0.171, 0.2919], ["Cl", "4e", 0, 0.5908, 0.25], ["Cl", "8f", 0.0108, 0.322, 0.4334], ["Cl", "8f", 0.1352, 0.1632, 0.8793], ["Cl", "8f", 0.1621, 0.0791, 0.5815]], "relaxed_in": "r²SCAN+U+rVV10 (U = 2.7 eV on Mo)", "starting_structure": "a calculated one from the Materials Project"}, "ground_state": {"method": "r²SCAN+U+rVV10", "program": "dft", "energy_above_hull_meV_per_atom": 7, "magnetic_order": "ferromagnetic", "kind_of_order_is_decided_in_this_method": false}, "notes_on_the_results": {"notes": ["The Born charges, as means over directions and each element's atoms, are 1.31 for K, 3.42 for Mo, −1.08 for O and −0.85 for Cl. A line's dipole needn't follow from the mean Born charges, since their principal values run from −2.28 to −0.43 for O and from −1.90 to −0.07 for Cl.", "The remaining notes are on the crystal's structure and ground state.", "The magnetic order is undecided, since the lowest states are too close to rank with confidence.", "The gap depends on the order: in r²SCAN+U+rVV10 and on the same k-points, another state, with opposed spins and no net moment, has a gap that is 0.10 eV wider.", "The gap in r²SCAN+U+rVV10 may be too narrow, but a U on Mo or W can also open a gap in a crystal that is really a metal."]}, "run_times": {"this_property": ["r²SCAN+U+rVV10 finite-difference Γ-point phonons with their ground state (24 atoms, 32 k-points, spin-polarised): 9.7 min on 16 vCPUs (AMD EPYC).", "r²SCAN+U+rVV10 single point with Berry-phase polarisation, 39 runs (24 atoms, 48 k-points, spin-polarised): 16 s to 1.7 min each on 16 vCPUs (AMD EPYC), summing to 25 min.", "HSE06 single point (24 atoms, 9 k-points, spin-polarised): 4.7 min on 16 vCPUs (AMD EPYC).", "HSE06 DFPT permittivity and Born charges with their ground state (24 atoms, 9 k-points, further k-points of its own for the field's response, spin-polarised): 5.6 min on 32 vCPUs (AMD EPYC).", "Together these used 14 vCPU-hours."]}}